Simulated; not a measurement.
{"formula": "Ba3NiRu2O9", "space_group": "P-3m1", "property": "band gap and magnetic moments under pressure", "method": {"name": "r²SCAN+U (U = 2.4 eV on Ni), from cells of slightly less and more volume with the shape and atoms relaxed, at 0 K", "program": "dft", "known_error": "In our tests of r²SCAN on nine mostly stiff crystals without moments, the gap's dE/d ln V was on average 1.0 eV from the measured one and its dE/dP 7 meV per GPa, though a soft crystal's error per GPa can be many times that, and those tests say nothing of a magnet's slopes."}, "notes": ["The remaining notes are on the crystal's structure and ground state.", "r²SCAN+U can choose the wrong magnetic order, or give one to a crystal that really has none."], "caution": "Some of these results are doubtful; see the notes after them.", "structure": {"cell": {"a": 5.678, "c": 6.966}, "sites": [["Ba", "1a", 0, 0, 0], ["Ba", "2d", "1/3", "2/3", 0.3369], ["Ni", "1b", 0, 0, 0.5], ["Ru", "2d", "1/3", "2/3", 0.83], ["O", "3e", 0.5, 0, 0], ["O", "6i", 0.1726, 0.8274, 0.6749]], "relaxed_in": "r²SCAN+U (U = 2.4 eV on Ni)", "starting_structure": "a calculated one from the Alexandria database"}, "values": {"gap_slope_with_pressure_meV_per_GPa": -3.3, "gap_slope_with_log_volume_eV": 0.49, "least_direct_gap_slope_with_log_volume_eV": 0.49, "log_moment_slope_with_log_volume": 0.25, "hydrostatic_bulk_modulus_GPa": 152}, "ground_state": {"method": "r²SCAN+U", "program": "dft", "energy_above_hull_meV_per_atom": 11, "band_gap_eV": 1.18, "magnetic_order": "antiferromagnetic"}, "notes_on_the_results": {"notes": ["With 2% less and more volume (steps of 0.02 in ln V), and the shape and atoms relaxed, in the same magnetic order, the pressure changes by +3.18 and −2.89 GPa, which is a bulk modulus of 152 GPa. Each 1% of volume changes a by 0.33% and c by 0.33%.", "The r²SCAN+U gap changes by −10 meV when squeezed and by +10 meV when stretched, so dE/d ln V is 0.49 eV and dE/dP is −3.3 meV per GPa.", "The gap stays direct, so the least direct gap has nearly the same slope.", "The integral of the spin density's size, which is 0.49 μB per atom, changes by −0.52% when squeezed and by +0.49% when stretched, so d ln m/d ln V is 0.25.", "A slope of under 1 eV in the volume is within the method's error, so even its sign is unsure.", "The remaining notes are on the crystal's structure and ground state.", "The crystal lies 11 meV per atom above another structure of this formula, one from the Materials Project in space group P6_3/mmc.", "The crystal has moments on Ru, which has no U, and in our tests on such compounds the gap in r²SCAN+U was typically a third of HSE06's.", "The ground state leaves out spin–orbit coupling, which is strong on Ru, and can change or remove the moments, and with them the order and any gap."]}, "run_times": {"this_property": ["r²SCAN+U relaxation in a fixed cell, 5 runs (30 atoms, 144 k-points, spin-polarised): from 20 s (1 step) to 51 s (5 steps) on 16 vCPUs, summing to 3.0 min.", "r²SCAN+U single point with band energies, 3 runs (30 atoms, 144 k-points, spin-polarised): from 25 s (bands at 43 k-points) to 30 s (bands at 20 k-points) on 16 vCPUs (AMD EPYC), summing to 83 s.", "Together these used 70 vCPU-minutes."]}}